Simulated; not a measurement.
{"stack_from_the_bottom_up": "Ru(0001) | Al3Nb(112)", "subject": "The electrical resistance and the adhesion of a clean, sharp join of two conductors, as at the floor of a via in a chip's wiring.", "series": ["Sharp joins with Ru(0001) (what changes is the other conductor, and with it the match of the lattices)", "Sharp joins with Al3Nb(112) (what changes is the other conductor, and with it the match of the lattices)"], "method": {"structure": "Plane-wave PAW r²SCAN in our DFT code, at 0 K, with a smooth cutoff centred on 450 eV and no spin–orbit coupling. The slab has 125 atoms and 82 Å², with vacuum beyond it and a dipole correction. Its crystals share one plane lattice, at which each bulk was relaxed along the normal. Each lead's outer planes keep that bulk's spacing, and the upper ones move as one block. The rest was relaxed with 10 k-points in the plane and 0.2 eV of Gaussian smearing, without spin.", "search": "The learned potentials PET-MAD-XS and PET-MAD proposed forms, in 360 relaxations and short anneals. Those varied each crystal's translation and twin, and the number of each lead's atoms at its face (by whole formula units), which come from or go to its bulk. 2 of 2 independent searches ended within 0.01 J/m² of PET-MAD's lowest. r²SCAN relaxed 3 forms, and the lowest that kept both leads' crystals whole is given. The faces, their terminations and orientation, and the repeat were chosen, and not searched. The interfaces were kept sharp, so mixing and reaction weren't tried.", "resistance": "Landauer transmission at zero bias between two semi-infinite perfect crystals, from plane-wave PAW DFT in our DFT code, in r²SCAN, PBEsol and LAK (the meta-GGA of Lebeda, Aschebrock and Kümmel), all on one structure. The junction's potential comes from a slab of 250 atoms, with about 15 Å or more of each crystal, k-points that span 57 Å or more, Fermi–Dirac occupations at 300 K and no search for lower electronic states. Each crystal's potential comes from a bulk run of its own. The plane waves fade out smoothly around 450 eV in r²SCAN, 360 eV in PBEsol and 570 eV in LAK. The conductance per area, G, is averaged over the electrons' energies at 300 K, with the atoms at rest, and is summed over 58 inequivalent k-points in r²SCAN, on a fixed mesh of 14×8. With G₁ and G₂ the perfect crystals' ballistic conductances, the specific resistance is 1/G − (1/G₁ + 1/G₂)/2, a formula that takes the arriving electrons' directions to be randomised. 1 fΩ m² is 10⁻¹⁵ Ω m².", "adhesion": "The work of adhesion parts two materials. A bare lead is left with a perfect, pure face, for which any atoms come from or go to its bulk. Each half keeps the stack's plane lattice, and was shaken and relaxed by r²SCAN, with no search for reconstructions. The energies are single points with 22 k-points and 0.15 eV of smearing, extrapolated to none, each with a search for lower electronic states, which tries other magnetic orders in r²SCAN only. PBEsol and RPBE use r²SCAN's structures, scaled evenly to their own mean volume of the two leads."}, "checks_and_errors": {"resistance": "This method missed its lab check. On sharp joins of 27 pairs of elemental metals, the main method differed from the resistances measured in cold, mostly sputtered multilayers by a factor of 1.8 on average, with 16 too high, and several off by over threefold. A magnet counted by a quarter of the sum of its two spins' resistances. Without the 4 pairs that mix most in those samples the mean factor was 1.6. Where two pairs' measurements differ by over 75%, it ordered them rightly 83% of the time. Through a layer of h-BN it was many orders of magnitude under the one measurement, whose transferred sheet may not have been in clean contact. We found no usable measurement for a conducting liner, a residue or a compound's join. As a second code, SIESTA with TBtrans repeated 88 of our smaller junctions in PBEsol, on the same structures and by the same formula. Of those, 53 had a liner or residue, and 81 were drawn at random. It gave no result on 2 more. It hadn't finished 2 more. Our DFT code's whole resistance differed from SIESTA's by a median 1.9%, and by at most 17%.", "adhesion": "Works of adhesion missed our lab check, on 12 similar pairs, nearly all with Cu. Clean cells at 0 K differed from the measurements, most of which were made hot, by 99% of their size on average (10 too high).", "our_tests_of_these_stacks": "In 12 stacks, longer leads with refined k-points moved the resistance by under 4%, but by 9% through graphene. In eight, denser k-points moved the work by under 1%. Relaxing 4 Å more of each lead moved the work by up to 3%, and the resistance by up to 4% in six joins and by 5, 9 and 21% through three crystalline films. In 12 joins drawn at random, a search of twice the effort from another seed found a form over 0.01 J/m² lower once, by 0.02 J/m². Another orientation can change both values far more. ", "limits": "A real join is often rough, mixed or contaminated. A small repeat has no widely spaced misfit dislocations, and fixes the crystals' orientation and strain."}, "layers_in_r²SCAN": {"lower Ru": {"crystal": "hcp", "surface_cells": 13, "principal_strains_in_the_plane_percent": [2.0, -1.8], "strain_along_the_normal_percent": 0.0}, "upper Al3Nb": {"crystal": "D022", "surface_cells": 3, "principal_strains_in_the_plane_percent": [1.9, -2.0], "strain_along_the_normal_percent": 0.0, "least_angle_between_its_closest_rows_and_those_of_the_crystal_below_deg": 21}, "atoms_added_to_the_lower_and_the_upper_lead's_perfect_face": [0, 0]}, "resistance": {"by_method": {"r²SCAN": {"specific_resistance_fOhm_m2": 8.59, "conductance_per_fOhm_m2": 0.07043, "perfect_crystal's_ballistic_conductance_per_fOhm_m2": {"lower Ru": 1.69, "upper Al3Nb": 0.0942}, "percent_of_channels_reflected": {"lower Ru": 95.8, "upper Al3Nb": 25.2}, "percent_that_must_reflect_for_want_of_a_channel_at_the_same_wavevector_of_this_cell": {"lower Ru": 94.0, "upper Al3Nb": 0.0}, "change_in_the_resistance_on_every_other_k_point_percent": 2.4}, "PBEsol": {"specific_resistance_fOhm_m2": 7.77, "conductance_per_fOhm_m2": 0.07739, "perfect_crystal's_ballistic_conductance_per_fOhm_m2": {"lower Ru": 1.68, "upper Al3Nb": 0.103}, "percent_of_channels_reflected": {"lower Ru": 95.4, "upper Al3Nb": 24.9}, "percent_that_must_reflect_for_want_of_a_channel_at_the_same_wavevector_of_this_cell": {"lower Ru": 94.0, "upper Al3Nb": 0.0}, "change_in_the_resistance_on_every_other_k_point_percent": 5.0}, "LAK": {"specific_resistance_fOhm_m2": 9.25, "conductance_per_fOhm_m2": 0.0662, "perfect_crystal's_ballistic_conductance_per_fOhm_m2": {"lower Ru": 1.7, "upper Al3Nb": 0.0899}, "percent_of_channels_reflected": {"lower Ru": 96.1, "upper Al3Nb": 26.4}, "percent_that_must_reflect_for_want_of_a_channel_at_the_same_wavevector_of_this_cell": {"lower Ru": 95.0, "upper Al3Nb": 2.0}, "change_in_the_resistance_on_every_other_k_point_percent": -2.2}}, "range_across_methods_as_percent_of_their_mean": 17.3, "what_it_adds_to_a_via_of_10_by_10_nm_in_r²SCAN_ohm": 85.9, "specific_resistance_if_the_join_scattered_every_electron_at_random_from_r²SCAN's_leads_fOhm_m2": 5.6}, "adhesion": {"lower Ru | upper Al3Nb": {"work_of_adhesion_J_m2": {"r²SCAN": 4.04, "PBEsol": 4.26, "RPBE": 3.43}, "work_functions_of_the_parted_faces_in_r²SCAN_eV": {"lower half": 4.96, "upper half": 4.29}}}, "other_low_forms": [{"r²SCAN_energy_over_the_given_form_J_m2": 0.009, "r²SCAN_specific_resistance_fOhm_m2": 8.88, "doubts": ["Some of these results are doubtful; see the notes after them."], "notes_on_the_results": {"doubts": ["In r²SCAN: a crystal has few channels. "]}}], "with_copper_for_comparison": {"Cu(111) | Ru(0001)": {"specific_resistance_fOhm_m2": {"r²SCAN": 1.05, "PBEsol": 1.06, "LAK": 1.04}, "work_of_adhesion_J_m2": {"r²SCAN": 3.33, "PBEsol": 3.56, "RPBE": 2.57}}, "Cu(111) | Al3Nb(112)": {"specific_resistance_fOhm_m2": {"r²SCAN": 7.1, "PBEsol": 6.46, "LAK": 7.67}, "work_of_adhesion_J_m2": {"r²SCAN": 2.85, "PBEsol": 3.02, "RPBE": 2.24}}}, "bonds_and_charges_in_r²SCAN": {"lower Ru | upper Al3Nb": {"spacing_of_the_two_first_layers_A": 2.25, "their_ranges_of_heights_A": [0.29, 0.21], "pairs_of_the_two_materials": {"Ru-Al": {"shortest_A": 2.46, "within_3.19_A": {"per_nm2": 31.5, "mean_A": 2.74}}, "Ru-Nb": {"shortest_A": 2.46, "within_3.48_A": {"per_nm2": 13.3, "mean_A": 3.03}}}, "atoms_at_the_interface": {"lower Ru": {"Ru": {"atoms": 13, "mean_bader_charge_e": -0.54}}, "upper Al3Nb": {"Al": {"atoms": 9, "mean_bader_charge_e": 0.78}, "Nb": {"atoms": 3, "mean_bader_charge_e": -0.11}}}}, "the leads' deeper relaxed planes": {"lower Ru": {"Ru": {"atoms": 26, "mean_bader_charge_e": 0.01}}, "upper Al3Nb": {"Al": {"atoms": 18, "mean_bader_charge_e": 0.18}, "Nb": {"atoms": 6, "mean_bader_charge_e": -0.55}}}, "net_bader_charge_e_per_nm2": {"lower Ru": -8.2, "upper Al3Nb": 8.2}}, "notes": ["In r²SCAN, PBEsol and LAK: a crystal has few channels. "], "structure": {"about": "The relaxed slab. Its first 26 atoms and its next 24 are perfect crystal, which the lower and the upper lead continue.", "cell_A": [[7.2907, 0.0, 0.0], [2.765, 11.3114, 0.0], [0.0, 0.0, 33.0]], "atoms_A": [["Ru", -0.007, -0.001, 8.63], ["Ru", 6.8, 2.609, 8.63], ["Ru", 6.317, 5.219, 8.63], ["Ru", 5.833, 7.83, 8.63], ["Ru", 5.35, 10.44, 8.63], ["Ru", 2.101, 1.739, 8.63], ["Ru", 1.617, 4.349, 8.63], ["Ru", 8.425, 6.96, 8.63], ["Ru", 7.941, 9.57, 8.63], ["Ru", 4.692, 0.869, 8.63], ["Ru", 4.209, 3.479, 8.63], ["Ru", 3.725, 6.089, 8.63], ["Ru", 3.242, 8.7, 8.63], ["Ru", 3.797, 10.153, 6.5], ["Ru", 0.548, 1.451, 6.5], ["Ru", 7.355, 4.062, 6.5], ["Ru", 6.872, 6.672, 6.5], ["Ru", 6.388, 9.282, 6.5], ["Ru", 3.14, 0.581, 6.5], ["Ru", 2.656, 3.192, 6.5], ["Ru", 2.173, 5.802, 6.5], ["Ru", 8.98, 8.412, 6.5], ["Ru", 8.496, 11.023, 6.5], ["Ru", 5.248, 2.322, 6.5], ["Ru", 4.764, 4.932, 6.5], ["Ru", 4.28, 7.542, 6.5], ["Al", 2.768, 1.327, 24.156], ["Al", 2.181, 8.868, 24.156], ["Al", 6.12, 5.097, 24.156], ["Al", 0.104, 0.381, 24.158], ["Al", 6.807, 7.922, 24.158], ["Al", 3.456, 4.152, 24.158], ["Al", 4.846, 9.813, 24.154], ["Al", 1.494, 6.043, 24.154], ["Al", 5.433, 2.273, 24.154], ["Nb", 0.799, 3.212, 24.156], ["Nb", 7.503, 10.753, 24.156], ["Nb", 4.151, 6.982, 24.156], ["Al", 6.555, 9.667, 26.449], ["Al", 3.203, 5.896, 26.449], ["Al", 7.141, 2.126, 26.449], ["Al", 3.89, 8.721, 26.451], ["Al", 7.829, 4.951, 26.451], ["Al", 4.477, 1.18, 26.451], ["Al", 5.867, 6.842, 26.447], ["Al", 2.515, 3.072, 26.447], ["Al", 9.219, 10.613, 26.447], ["Nb", 1.82, 0.241, 26.449], ["Nb", 8.524, 7.782, 26.449], ["Nb", 5.172, 4.011, 26.449], ["Ru", 3.809, 10.206, 15.025], ["Ru", 0.573, 1.414, 14.969], ["Ru", 7.372, 4.07, 15.011], ["Ru", 6.944, 6.643, 15.022], ["Ru", 6.425, 9.248, 15.009], ["Ru", 3.216, 0.564, 15.014], ["Ru", 2.618, 3.152, 14.982], ["Ru", 2.181, 5.84, 14.994], ["Ru", 9.004, 8.426, 14.807], ["Ru", 8.445, 11.019, 15.053], ["Ru", 5.319, 2.412, 14.968], ["Ru", 4.695, 4.925, 15.007], ["Ru", 4.289, 7.616, 15.098], ["Ru", 7.27, -0.001, 12.893], ["Ru", 6.825, 2.62, 12.891], ["Ru", 6.299, 5.223, 12.908], ["Ru", 5.834, 7.817, 12.924], ["Ru", 5.363, 10.442, 12.92], ["Ru", 2.115, 1.721, 12.887], ["Ru", 1.639, 4.351, 12.902], ["Ru", 8.419, 6.945, 12.856], ["Ru", 7.922, 9.591, 12.855], ["Ru", 4.722, 0.887, 12.871], ["Ru", 4.194, 3.486, 12.906], ["Ru", 3.734, 6.114, 12.88], ["Ru", 3.282, 8.714, 12.874], ["Ru", 3.806, 10.165, 10.764], ["Ru", 0.556, 1.453, 10.768], ["Ru", 7.36, 4.07, 10.773], ["Ru", 6.864, 6.674, 10.759], ["Ru", 6.379, 9.279, 10.764], ["Ru", 3.15, 0.582, 10.772], ["Ru", 2.654, 3.193, 10.761], ["Ru", 2.183, 5.798, 10.765], ["Ru", 8.986, 8.418, 10.757], ["Ru", 8.497, 11.032, 10.76], ["Ru", 5.254, 2.331, 10.763], ["Ru", 4.764, 4.936, 10.768], ["Ru", 4.295, 7.549, 10.763], ["Al", 7.031, 10.351, 17.201], ["Al", 3.616, 6.345, 17.142], ["Al", 7.572, 2.672, 17.146], ["Al", 4.344, 9.262, 17.277], ["Al", 8.189, 5.522, 17.208], ["Al", 4.87, 1.701, 17.287], ["Al", 6.222, 7.462, 17.248], ["Al", 3.008, 3.681, 17.35], ["Al", 9.719, 11.188, 17.208], ["Nb", 2.197, 0.814, 17.326], ["Nb", 8.909, 8.295, 17.262], ["Nb", 5.625, 4.492, 17.334], ["Al", 7.976, 7.245, 19.547], ["Al", 4.649, 3.467, 19.597], ["Al", 4.05, 11.017, 19.581], ["Al", 5.331, 6.303, 19.553], ["Al", 1.973, 2.55, 19.574], ["Al", 8.692, 10.093, 19.537], ["Al", 7.316, 4.429, 19.565], ["Al", 3.949, 0.67, 19.574], ["Al", 3.373, 8.189, 19.541], ["Nb", 6.03, 9.158, 19.531], ["Nb", 2.675, 5.382, 19.55], ["Nb", 6.622, 1.597, 19.552], ["Al", 1.732, 4.29, 21.856], ["Al", 5.674, 0.514, 21.857], ["Al", 5.089, 8.057, 21.848], ["Al", 6.363, 3.346, 21.864], ["Al", 5.772, 10.886, 21.866], ["Al", 2.419, 7.121, 21.854], ["Al", 1.05, 1.461, 21.858], ["Al", 7.756, 9.003, 21.845], ["Al", 4.404, 5.235, 21.86], ["Nb", 7.057, 6.178, 21.854], ["Nb", 3.706, 2.403, 21.867], ["Nb", 3.117, 9.938, 21.848]]}, "run_times": ["r²SCAN relaxation of a bulk crystal, in our DFT code (2 atoms): 7 s on 8 vCPUs (AMD EPYC).", "r²SCAN relaxation of a bulk crystal, in our DFT code (4 atoms): 16 s on 16 vCPUs (AMD EPYC).", "r²SCAN relaxation of the bulk crystals on their common plane lattice, in our DFT code (4 atoms): 83 s on 16 vCPUs (AMD EPYC).", "search for the stack's forms with the learned potentials PET-MAD-XS and PET-MAD, 2 runs (125 atoms): 360 to 443 s each on 16 vCPUs (AMD EPYC).", "r²SCAN relaxation of the stack, in our DFT code, 3 runs (125 atoms): 179 to 3,005 s each on 16 vCPUs (AMD EPYC, Intel Xeon).", "r²SCAN single point, in our DFT code, 2 runs (125 atoms): 53 to 68 s each on one H100.", "r²SCAN relaxation of one of the parted halves, in our DFT code, 2 runs (60 to 65 atoms): 82 to 177 s each on 16 vCPUs (AMD EPYC).", "r²SCAN single point, in our DFT code, 2 runs (60 to 65 atoms): 874 to 2,561 s each on 16 vCPUs (Intel Xeon).", "PBEsol relaxation of a bulk crystal, in our DFT code (2 atoms): 10 s on 8 vCPUs (AMD EPYC).", "PBEsol relaxation of a bulk crystal, in our DFT code (4 atoms): 69 s on 16 vCPUs (Intel Xeon).", "PBEsol single point, in our DFT code, 2 runs (60 to 65 atoms): 146 to 285 s each on 16 vCPUs (AMD EPYC).", "RPBE relaxation of a bulk crystal, in our DFT code (2 atoms): 7 s on 8 vCPUs (AMD EPYC).", "RPBE relaxation of a bulk crystal, in our DFT code (4 atoms): 21 s on 16 vCPUs (AMD EPYC).", "RPBE single point, in our DFT code, 2 runs (60 to 65 atoms): 124 to 331 s each on 16 vCPUs (AMD EPYC).", "PBEsol single point, in our DFT code (125 atoms): 36 s on one H100.", "RPBE single point, in our DFT code (125 atoms): 33 s on one H100.", "r²SCAN transmission in our DFT code, 2 runs (250 atoms): 150 to 157 s each on one H100.", "PBEsol transmission in our DFT code (250 atoms): 128 s on one H100.", "LAK transmission in our DFT code (250 atoms): 200 s on one H100."]}